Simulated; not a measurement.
{"formula": "Tm3Al2", "space_group": "P4_2/mnm", "property": "surface energy and work function", "of": {"face": "(1 0 0)", "termination": "half a plane of Tm, with 2 Al at 0.96 Å beneath it as cut"}, "method": {"name": "r²SCAN on a slab", "program": "our DFT code", "known_error": "In our r²SCAN tests on four faces of Fe and Ni, work functions were 0.25 to 1.0 eV too low, and Fe's mean surface energy matched measurement; other magnets' are untested."}, "notes": ["The slab was started in the crystal's magnetic order, and no other was tried at the face.", "The surface stress is rough: in our test on one face of a metal, it went from 0.8 to 1.9 N/m with the mesh and the thickness.", "The cut leaves half of one plane on each side, and a face that ends in a whole plane can have very different values.", "The cut breaks 19.8 Tm–Al (3.06 to 3.25 Å), 14.9 Tm–Tm (3.46 to 3.60 Å) and 3.3 Al–Al (2.72 Å) bonds per nm², for the two new faces together.", "The slab is bare and stoichiometric. A learned potential (PET-OMat) chose its cut and starting positions, from which r²SCAN relaxed it. A reconstruction may have been missed, and no other thickness was tried.", "The remaining notes are on the crystal's structure and ground state.", "Tm is calculated as trivalent, with its 4f electrons held in the core, so their moment and levels are left out. Its PAW file is pslibrary's, regenerated with an added f projector that was set by agreement with VASP."], "caution": "The crystal's structure or ground state is in some doubt; see the notes after the results.", "values": {"surface_energy_J_per_m2": 1.29, "work_function_eV": 3.41, "tensile_surface_stress_averaged_over_directions_N_per_m": 0.7, "outer_atoms_move_out_from_slab_middle_A": {"Tm": -0.26}}, "structure": {"cell": {"a": 8.08, "c": 7.498}, "sites": [["Tm", "4d", 0, 0.5, 0.25], ["Tm", "4f", 0.1518, 0.1518, 0], ["Tm", "4g", 0.2985, 0.7015, 0], ["Al", "8j", 0.3809, 0.3809, 0.1984]], "relaxed_in": "r²SCAN", "starting_structure": "a calculated one from the Materials Project", "slab": {"atoms": 80, "thickness_A": 16.2, "surface_cell": {"a": 7.5, "b": 16.16, "gamma": 90.0}}}, "ground_state": {"method": "r²SCAN", "program": "our DFT code", "energy_above_hull_meV_per_atom": 11, "magnetic_order_without_4f_moments": "antiferromagnetic"}, "notes_on_the_results": {"notes": ["Another cut of this face gives 1.28 J/m², as the mean of its two sides.", "The remaining notes are on the crystal's structure and ground state.", "Only some starts reach its moments, and DFT often gives such a metal moments that the real one lacks, so this one's may not be real. In the real crystal, ordered 4f spins can induce such weak moments, and set their order."]}, "run_times": {"this_property": ["The learned potential PET-OMat, first guess at the structure, which DFT may not use (20 atoms): 8 s on 4 vCPUs (AMD EPYC).", "The learned potential PET-OMat, screening and relaxations of candidate slabs, 4 runs: from 56 s (at most 96 atoms, 1 face) to 2.5 min (at most 96 atoms, 12 faces) on 16 vCPUs (AMD EPYC), summing to 6.3 min.", "Our DFT code, r²SCAN relaxation in a fixed cell, 5 runs (spin-polarised, cell with vacuum): from 6.6 min (40 atoms, 20 k-points, 6 steps) to 24 min (80 atoms, 15 k-points, 6 steps) on 16 vCPUs, summing to 64 min.", "Our DFT code, r²SCAN single point, 9 runs (spin-polarised): from 3.0 min (20 atoms, 441 k-points) to 62 min (80 atoms, 32 k-points, cell with vacuum) on 16 vCPUs, summing to 2.3 h.", "Together these used 55 vCPU-hours.", "These runs were for 5 cuts of its faces together."]}}